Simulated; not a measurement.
{"formula": "CaCuSb", "space_group": "P6_3/mmc", "property": "point defect", "of": {"defect": "Li on Ca's site"}, "method": {"name": "HSE06 supercell at one k-point, with the atoms held where r²SCAN left them after a search in PBEsol, and corrected for its size", "program": "VASP 6.6.1, with our DFT code for the band gap and the permittivities, and pydefect 0.10.1 for the correction", "known_error": "Only two deep acceptors' levels were checked, which were 0.06 and 0.13 eV deeper than measured; those tests had no host whose gap r²SCAN closes."}, "notes": ["Charges from +1 to −1 were calculated, in a supercell of 48 atoms whose images lie 11.3 Å apart. There, at one mean-value k-point, away from Γ, VASP relaxed six defect structures with PBEsol, and then, with r²SCAN, the best at each charge that the defect held. A relaxation stops, often at its first step in the second functional, once it is predicted to gain under 4 meV more in the first or 8 meV in the second, and that gain is counted. One that runs out of steps may have up to 50 meV left. The size correction (after Kumagai and Oba) uses a static permittivity of 18 to 24 by axis, from our DFT code's perturbation theory with r²SCAN. That functional gives this crystal next to no gap, so the permittivity is a rough one, from a coarse k-mesh that avoids the points of high symmetry, and with the response to a field in HSE06.", "A shallow level's depth isn't the hybrid's own, since the model takes its mass and permittivity from the study in r²SCAN."], "caution": "Some of these results are doubtful; see the notes after them.", "values": {"host_band_gap_eV": 0.29, "stable_charges": [0, -1], "transition_levels": [{"charges": "0/-1", "above_valence_band_eV": 0.0, "below_conduction_band_eV": 0.29, "kind": "shallow acceptor"}]}, "structure": {"cell": {"a": 4.432, "c": 8.241}, "sites": [["Ca", "2a", 0, 0, 0], ["Cu", "2c", "1/3", "2/3", 0.25], ["Sb", "2d", "1/3", "2/3", 0.75]], "relaxed_in": "r²SCAN", "starting_structure": "a measured one from the Crystallography Open Database"}, "ground_state": {"method": "r²SCAN", "program": "our DFT code", "energy_above_hull_meV_per_atom": 0, "magnetic_order": "none"}, "notes_on_the_results": {"notes": ["VASP then ran HSE06 on two of the defect's structures and on the perfect cell, with the atoms held. Those are the states that were stable in r²SCAN or might become so, and the hybrid hasn't tested any other charge. The valence-band top is the perfect cell's highest level, moved by r²SCAN's step from its k-point to the true top, and the gap of 0.3 eV is HSE06's by our DFT code. Spin–orbit coupling is left out, and may narrow that gap by up to a few tenths of an eV.", "As the Fermi level rises through the gap, the defect's charge goes from 0 to −1. (0/−1) is shallow: no deeper state of its hole was found, and a hydrogen-like model with a calculated band mass of 0.17 free-electron masses binds it by under 0.01 eV. No positive state was found to be stable in the gap.", "Counting from the valence-band top, the study from r²SCAN's energies, in the same gap, has (0/−1) shallow, under 0.01 eV from the valence-band top by a hydrogen-like model.", "At a charge of −1, it has 6 Cu at 3.24 to 3.29 Å, 6 Sb at 3.26 to 3.30 Å and 8 Ca at 4.08 to 4.44 Å, where Ca had 6 Cu at 3.29 Å, 6 Sb at 3.29 Å and 8 Ca at 4.12 to 4.43 Å.", "In HSE06 some of the charge is in a band at a charge of 0, so that state is left out.", "These further numbers aren't settled. A state at a charge of 0 isn't counted, since some of the charge is in a band. If it is counted, then by HSE06's own states, at 0 and −1, (0/−1) lies 0.40 eV inside the valence band. The energy of so spread a hole depends on the cell. At its one k-point, the perfect crystal's highest filled level lies 0.68 eV below the valence-band top, and the hole gains up to 0.12 eV by exchange with itself.", "With so narrow a gap in r²SCAN the bands are far from parabolic, so the band mass is rough, and so is a shallow level's depth. Only the nearest neighbours are listed, so longer bonds may be left out.", "In r²SCAN the crystal's bands meet or nearly do, so its step to the valence-band top is rough.", "The remaining notes are on the crystal's structure and ground state.", "The ground state's bands, in r²SCAN, touch or overlap only slightly, and that functional can close a real gap.", "Spin–orbit coupling takes the ground state's density of states at the Fermi level from 0.02 to 0.06 per eV per atom."]}, "run_times": {"this_property": ["Our DFT code, r²SCAN single point (6 atoms, 75 k-points): 5 s on 4 vCPUs (AMD EPYC).", "Our DFT code, HSE06 single point with band energies (6 atoms, 144 k-points, bands at 1 k-point): 30 s on 16 vCPUs (AMD EPYC).", "Our DFT code, r²SCAN single point with band energies (6 atoms, 196 k-points, bands at 4 k-points): 7 s on 4 vCPUs (AMD EPYC).", "Our DFT code, r²SCAN DFPT permittivity and Born charges with their ground state, stopped by an error (6 atoms, 75 k-points): 64 s on 16 vCPUs (AMD EPYC).", "Our DFT code, HSE06 DFPT permittivity and Born charges with their ground state (6 atoms, 75 k-points): 12 min on 16 vCPUs (AMD EPYC).", "Our DFT code, r²SCAN DFPT Γ-point phonons with their ground state (6 atoms, 75 k-points): 8.6 min on 4 vCPUs (AMD EPYC).", "pydefect, finite-size charge corrections, 6 runs: 2 to 3 s each on 4 vCPUs, summing to 13 s.", "Its runs, timed or not, include those on the perfect crystal, and the semilocal search for the defect's structures."]}}